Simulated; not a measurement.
{"material": "amorphous Ta₁O₁.₈₂N₀.₄₅ on 4H-SiC", "family": "amorphous insulators on GaN and silicon carbide", "design": {"channel": "4H-SiC", "host": "Ta", "guest": null, "share": 0.2, "nitrogen": 0.2}, "what": "one cell of amorphous Ta₁O₁.₈₂N₀.₄₅", "formula": "Ta30N14O54", "method": "Quenched from the melt with the learned potential PET-MAD, which also gave the vibrations, and relaxed with its cell in r²SCAN (our DFT code). The gap with vibrations is from one snapshot, so its difference from the gap at rest is noisy. A gap is at Γ. It passes over one filled level for every 20 anions, and up to as many empty ones that are spread over fewer than ten atoms. The optical permittivity is from r²SCAN in VASP.", "check_against_measurements": {"summary": "Barriers for holes were compared with 18 photoemission values from three groups, mostly of simple oxides on GaN. A change of insulator within one group's values was 0.63 eV off, against 1.03 eV for predicting no change, but among the metal oxides alone it was hardly better than predicting no change. Barriers for electrons failed the same check (1.6 eV off, no better than no change), and oxynitrides, the interface's own dipole and the other properties are unchecked.", "properties": {"barrier for holes": {"bar": "missed, with an error in a change of 0.63 eV, where 0.5 was allowed and predicting no change gives 1.03", "least_change_taken_as_resolved": "0.65 eV"}}, "failed": {"barrier for electrons": "an error in a change of 1.63 eV, against a bar of 0.50 and 1.60 for predicting no change"}}, "known_limit": "Against 12 measured cases on GaN and SiC, ten of this method's conduction edges were within about 0.8 eV, as often high as low. MgO's was about 3 eV too low, and that of an oxide of Al and Ti 1.5 eV too high. So a change in the barrier for electrons between insulators was no better than predicting none.", "caveats": ["By our own rule, a cell is partly crystallised if its cations' strongest Bragg peak is over half a perfect crystal's. Glassy ones have 0.15 to 0.4 of it, and some lie between.", "The hybrid's gaps of these glasses can miss those of real films by about 2 eV either way. Silica's is 9.9 eV against a measured 8.9 (Afanas'ev and Stesmans, 2000), and MgO's barriers on GaN are 2.3 eV for holes and 0.1 for electrons, against a measured 1.2 and 2.8 (Supardan and colleagues, 2019)."], "quench_ps": 14.4, "partly_crystallised": false, "density_g_cm3": 7.422, "optical_permittivity_zz": 4.589, "gap_ev": {"r2scan": 3.122, "hse06": 3.98, "dielectric_dependent_pbe0": 4.477, "dielectric_dependent_pbe0_with_vibrations": 4.328}, "cations": {"Ta": {"anions_around": 5.5, "median_bond_angstrom": 1.962}}, "largest_force_left_ev_angstrom": 0.044, "structure_from_learned_potential": {"lattice_angstrom": [[11.365, 0.0, 0.0], [0.0, 11.365, 0.0], [0.0, 0.0, 11.365]], "sites_fractional": [["Ta", 0.1732, 0.2875, 0.8282], ["O", 0.204, 0.7443, 0.7283], ["N", 0.0843, 0.688, 0.1531], ["O", 0.5186, 0.2425, 0.355], ["Ta", 0.7532, 0.0485, 0.0971], ["Ta", 0.7862, 0.0499, 0.4141], ["Ta", 0.8523, 0.3132, 0.2543], ["Ta", 0.8453, 0.7282, 0.3827], ["O", 0.6632, 0.6134, 0.776], ["N", 0.2535, 0.9729, 0.6118], ["N", 0.8007, 0.2384, 0.8078], ["Ta", 0.0417, 0.0044, 0.9944], ["N", 0.3842, 0.6466, 0.8431], ["O", 0.5133, 0.2957, 0.1032], ["N", 0.0398, 0.8911, 0.6272], ["Ta", 0.1069, 0.2879, 0.0878], ["Ta", 0.2449, 0.5848, 0.4551], ["O", 0.3848, 0.5098, 0.4944], ["Ta", 0.3413, 0.9353, 0.1713], ["O", 0.8431, 0.7522, 0.7019], ["N", 0.968, 0.8698, 0.083], ["O", 0.9209, 0.3724, 0.4882], ["O", 0.2766, 0.6185, 0.2924], ["O", 0.0051, 0.8406, 0.3645], ["O", 0.0625, 0.8472, 0.884], ["Ta", 0.0127, 0.7228, 0.9852], ["O", 0.7186, 0.6436, 0.4492], ["O", 0.1645, 0.2689, 0.5071], ["Ta", 0.4468, 0.2494, 0.7278], ["Ta", 0.2627, 0.133, 0.5356], ["Ta", 0.4889, 0.1401, 0.0377], ["O", 0.1359, 0.4733, 0.4116], ["O", 0.3311, 0.8916, 0.8438], ["O", 0.1777, 0.4415, 0.1356], ["Ta", 0.1423, 0.8991, 0.4905], ["Ta", 0.4169, 0.785, 0.9439], ["O", 0.1805, 0.9364, 0.0874], ["Ta", 0.078, 0.843, 0.2099], ["O", 0.8648, 0.0624, 0.5602], ["N", 0.6387, 0.0988, 0.9631], ["Ta", 0.7863, 0.488, 0.4826], ["O", 0.6508, 0.5784, 0.1266], ["O", 0.3689, 0.0821, 0.4245], ["O", 0.3388, 0.7623, 0.0896], ["O", 0.2165, 0.7455, 0.4892], ["O", 0.7931, 0.4557, 0.307], ["Ta", 0.5291, 0.4607, 0.1303], ["O", 0.4409, 0.9568, 0.0264], ["O", 0.5757, 0.744, 0.9698], ["N", 0.0249, 0.3192, 0.9458], ["O", 0.8191, 0.4713, 0.896], ["O", 0.2231, 0.8917, 0.2971], ["Ta", 0.7007, 0.1099, 0.8037], ["O", 0.7945, 0.2107, 0.3687], ["Ta", 0.2359, 0.5913, 0.1334], ["Ta", 0.1883, 0.9091, 0.7568], ["N", 0.7982, 0.2676, 0.1011], ["N", 0.628, 0.0311, 0.4386], ["O", 0.4976, 0.4105, 0.7275], ["O", 0.5621, 0.4639, 0.9527], ["N", 0.6438, 0.4085, 0.5122], ["O", 0.8457, 0.5175, 0.6451], ["O", 0.7907, 0.9726, 0.7649], ["O", 0.121, 0.0509, 0.8493], ["O", 0.9385, 0.6112, 0.4333], ["Ta", 0.8738, 0.9048, 0.6369], ["O", 0.5076, 0.4598, 0.2946], ["Ta", 0.1933, 0.5902, 0.7935], ["Ta", 0.8384, 0.6039, 0.7833], ["O", 0.605, 0.0935, 0.1825], ["Ta", 0.4974, 0.3792, 0.4473], ["N", 0.2494, 0.429, 0.8196], ["Ta", 0.5122, 0.0758, 0.3317], ["O", 0.8039, 0.7293, 0.2227], ["O", 0.3913, 0.5356, 0.0907], ["O", 0.0594, 0.3257, 0.7066], ["Ta", 0.852, 0.3186, 0.9406], ["O", 0.8097, 0.8665, 0.4797], ["O", 0.0678, 0.1253, 0.108], ["Ta", 0.7218, 0.722, 0.0716], ["O", 0.4338, 0.2034, 0.8942], ["O", 0.7125, 0.8922, 0.0776], ["O", 0.014, 0.3154, 0.2366], ["N", 0.8442, 0.6894, 0.9639], ["O", 0.8257, 0.0164, 0.2498], ["O", 0.0154, 0.6109, 0.822], ["N", 0.5705, 0.1481, 0.7042], ["Ta", 0.0698, 0.3925, 0.5523], ["O", 0.1729, 0.6317, 0.9647], ["O", 0.4015, 0.27, 0.5556], ["Ta", 0.5225, 0.5437, 0.8222], ["O", 0.1367, 0.0598, 0.4424], ["O", 0.4629, 0.9129, 0.2778], ["O", 0.2752, 0.1916, 0.7163], ["O", 0.8823, 0.0641, 0.9837], ["O", 0.3721, 0.1011, 0.1752], ["O", 0.1578, 0.535, 0.622], ["O", 0.2344, 0.2477, 0.9915]]}, "structure_after_r2scan": {"lattice_angstrom": [[11.367, -0.031, -0.066], [-0.031, 11.364, 0.024], [-0.066, 0.024, 11.238]], "sites_fractional": [["Ta", 0.1749, 0.287, 0.831], ["O", 0.2004, 0.7457, 0.7291], ["N", 0.0848, 0.6894, 0.1522], ["O", 0.5199, 0.244, 0.356], ["Ta", 0.7532, 0.0523, 0.0996], ["Ta", 0.7832, 0.0467, 0.4194], ["Ta", 0.8563, 0.3117, 0.2628], ["Ta", 0.8482, 0.7295, 0.3817], ["O", 0.6681, 0.6068, 0.7718], ["N", 0.2536, 0.9738, 0.6097], ["N", 0.8026, 0.2334, 0.803], ["Ta", 0.0398, 0.0067, 0.9935], ["N", 0.3825, 0.6467, 0.8403], ["O", 0.5153, 0.2969, 0.1033], ["N", 0.0393, 0.8931, 0.6257], ["Ta", 0.1049, 0.2856, 0.0929], ["Ta", 0.2477, 0.5866, 0.4599], ["O", 0.3891, 0.5135, 0.4995], ["Ta", 0.3406, 0.9347, 0.1691], ["O", 0.8476, 0.745, 0.7006], ["N", 0.9671, 0.871, 0.0793], ["O", 0.9215, 0.3717, 0.4766], ["O", 0.2792, 0.6184, 0.294], ["O", 0.0023, 0.8416, 0.3648], ["O", 0.0584, 0.85, 0.8807], ["Ta", 0.0129, 0.7219, 0.9823], ["O", 0.7211, 0.6442, 0.4497], ["O", 0.1611, 0.272, 0.5071], ["Ta", 0.4473, 0.2511, 0.7263], ["Ta", 0.2599, 0.1363, 0.5347], ["Ta", 0.4886, 0.1427, 0.0372], ["O", 0.1382, 0.4759, 0.4124], ["O", 0.3306, 0.8928, 0.8403], ["O", 0.1742, 0.4434, 0.1354], ["Ta", 0.1444, 0.902, 0.4877], ["Ta", 0.4178, 0.788, 0.9415], ["O", 0.1807, 0.9348, 0.0843], ["Ta", 0.0758, 0.8439, 0.2091], ["O", 0.856, 0.0616, 0.5704], ["N", 0.639, 0.1033, 0.9615], ["Ta", 0.7864, 0.4891, 0.4804], ["O", 0.6459, 0.5858, 0.127], ["O", 0.3666, 0.0851, 0.4243], ["O", 0.3415, 0.7628, 0.0888], ["O", 0.2155, 0.747, 0.4886], ["O", 0.789, 0.4544, 0.3042], ["Ta", 0.529, 0.4631, 0.1305], ["O", 0.4429, 0.957, 0.0259], ["O", 0.5771, 0.7441, 0.9587], ["N", 0.024, 0.3134, 0.947], ["O", 0.8224, 0.463, 0.898], ["O", 0.2194, 0.8958, 0.2983], ["Ta", 0.7005, 0.1059, 0.8], ["O", 0.7931, 0.207, 0.3728], ["Ta", 0.2364, 0.5914, 0.1344], ["Ta", 0.1843, 0.911, 0.7558], ["N", 0.8023, 0.2607, 0.108], ["N", 0.6247, 0.0289, 0.4423], ["O", 0.4999, 0.412, 0.7246], ["O", 0.5646, 0.4653, 0.9522], ["N", 0.6453, 0.4086, 0.513], ["O", 0.8565, 0.51, 0.6431], ["O", 0.7846, 0.9626, 0.7705], ["O", 0.121, 0.0531, 0.8474], ["O", 0.9409, 0.6109, 0.4294], ["Ta", 0.8726, 0.9009, 0.6414], ["O", 0.5045, 0.4624, 0.2956], ["Ta", 0.2006, 0.5909, 0.7954], ["Ta", 0.8423, 0.5966, 0.7832], ["O", 0.6031, 0.0917, 0.1821], ["Ta", 0.497, 0.3815, 0.4484], ["N", 0.2539, 0.4275, 0.8222], ["Ta", 0.5098, 0.0777, 0.3337], ["O", 0.8067, 0.7289, 0.2199], ["O", 0.3899, 0.534, 0.0875], ["O", 0.0601, 0.3284, 0.7083], ["Ta", 0.8516, 0.3092, 0.9418], ["O", 0.8091, 0.8659, 0.482], ["O", 0.0686, 0.1214, 0.1141], ["Ta", 0.722, 0.7252, 0.0673], ["O", 0.4291, 0.2046, 0.8934], ["O", 0.715, 0.8943, 0.0732], ["O", 0.0185, 0.3129, 0.2443], ["N", 0.8444, 0.6862, 0.9618], ["O", 0.8237, 0.0125, 0.2528], ["O", 0.0161, 0.6102, 0.8255], ["N", 0.5693, 0.1497, 0.7004], ["Ta", 0.0675, 0.3956, 0.5515], ["O", 0.1745, 0.6335, 0.965], ["O", 0.3984, 0.272, 0.5542], ["Ta", 0.5245, 0.5449, 0.8201], ["O", 0.1335, 0.0632, 0.4401], ["O", 0.4585, 0.9139, 0.2822], ["O", 0.274, 0.1924, 0.7155], ["O", 0.8816, 0.0693, 0.9829], ["O", 0.3712, 0.1011, 0.1728], ["O", 0.1604, 0.5369, 0.624], ["O", 0.2334, 0.2483, 0.9976]]}, "run_times": ["r²SCAN and HSE06 on the channel's crystal in our DFT code (8 atoms): 8 s on 16 vCPUs (Intel Xeon).", "melt, quench and vibrations of the glass with PET-MAD, 6 runs (98 atoms): 875 to 1,927 s each on 4 vCPUs (AMD EPYC, Intel Xeon).", "r²SCAN relaxation of the glass in our DFT code, 6 runs (98 atoms): 231 to 606 s each on 16 vCPUs (AMD EPYC, Intel Xeon).", "levels of the glass in our DFT code, once with HSE06 and twice with dielectric-dependent PBE0, 6 runs (98 atoms): 158 to 317 s each on 16 vCPUs (AMD EPYC).", "melt and quench of the insulator on the channel with PET-MAD, 10 runs (274 atoms): 662 to 1,821 s each on 16 vCPUs (AMD EPYC, Intel Xeon).", "r²SCAN relaxation of the stack in our DFT code, 10 runs (370 atoms): 206 to 547 s each on 16 vCPUs (AMD EPYC, Intel Xeon)."]}